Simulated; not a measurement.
{"formula": "Sc4SiS2", "space_group": "Cmcm", "property": "phonon-limited electrical resistivity", "method": {"name": "An attempt at harmonic phonons and their coupling to the electrons by linear response in r²SCAN, without spin–orbit coupling", "program": "dft", "known_error": "In our tests, several metals that have been made had an imaginary phonon in PBEsol, and of the 48 that didn't, three had one in r²SCAN."}, "values": {"resistivity_300K_microohm_cm": null}, "structure": {"cell": {"a": 3.715, "b": 11.956, "c": 12.155}, "sites": [["Sc", "4a", 0, 0, 0], ["Sc", "4c", 0, 0.4469, 0.25], ["Sc", "8f", 0, 0.2728, 0.6237], ["Si", "4c", 0, 0.108, 0.25], ["S", "8f", 0, 0.3643, 0.0608]], "relaxed_in": "r²SCAN", "starting_structure": "a calculated one from the Alexandria database"}, "ground_state": {"method": "r²SCAN", "program": "dft", "energy_above_hull_meV_per_atom": 35, "magnetic_order": "none"}, "notes_on_the_results": {"notes": ["No value is given. In r²SCAN it has an imaginary harmonic phonon, of 7.6i meV at Γ. The crystal may distort, or be held by its atoms' own motion, or the functional may be wrong. In that phonon, Sc has 73% of the atoms' mean square displacement and Si 22%. That displacement is 76% along c and 24% along b. Of the mean square motion between Sc and its nearest neighbours (S and Si), nearly all is across the bonds. The run stops at the first phonon past about 2.5i meV, so any that it hadn't reached may be more strongly imaginary."]}, "run_times": {"this_property": ["r²SCAN single point, 2 runs (14 atoms): 5 s (40 k-points) and 16 s (324 k-points) on 4 vCPUs (AMD EPYC 9R45).", "r²SCAN relaxation (14 atoms, 180 k-points, 2 steps): 40 s on 4 vCPUs (Intel Xeon Platinum 8175M).", "r²SCAN DFPT electron–phonon coupling with its ground state, Boltzmann resistivity and Eliashberg equations, stopped early after an imaginary phonon (14 atoms, 135 k-points, 5-point q-mesh): 4.0 min on 60 vCPUs (AMD EPYC).", "Together these used 4.0 vCPU-hours."]}}